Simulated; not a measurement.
{"material": "amorphous SiO₂/largely crystalline HfO₂ with an oxide layer of 75% Mg and 25% Sr", "family": "dipole layers between amorphous silica and largely crystalline hafnia", "design": {"dopant": "Sr", "codopant": "Mg", "share": 75}, "added_cations_1e14_per_cm2": {"Mg": 5.44, "Sr": 1.81}, "method": "Learned potentials made this structure. NEP89 quenched the two films, and PET-MAD relaxed them, and then, with every mass set to 25 u, melted the middle of the stack at 5000 K, held it at 3200 K for 4.5 ps, cooled it to 1400 K in 9 ps and then to 100 K, and relaxed it. r²SCAN at 500 eV (PAW, Γ point, dipole correction) then relaxed it for up to 12 steps, towards 0.12 eV/Å. Atoms tagged 0 stayed where the potentials put them, and those tagged 2 moved as one body. The undoped stacks' and crystalline oxides' values were calculated beforehand in the DFT code, with the same PAW files. A threshold shift is the vacuum step of a blank, which is the same stack with a layer of HfO₂, less this stack's.", "check_against_measurements": "This method missed its check: for six elements, differences between mean shifts were 0.32 V off, where 0.25 was allowed and predicting no change gives 0.44. That supports a large change's direction, and not its size. The other quantities are unchecked. Measured with Sr alone, in other stacks: the most negative of five caps of unknown dose (Kirsch et al., Applied Physics Letters, 2008), whose shifts were 0.25 to 0.6 V in size (Sivasubramani et al., VLSI Symposium 2007).", "limits": "There is no silicon channel, gate metal or fixed charge, and the layer was put at the interface by hand. The potentials have no explicit long-range electrostatics. PET-MAD's energies favour large dipoles more than r²SCAN's do, so it probably exaggerates differences between layers. The slab's free faces can set its gap. The melt's height is fixed by an assumed volume for each oxide, which the added thickness mostly repeats.", "note": "This is one small glass. Its step scatters from glass to glass by 0.6 to 1.2 V, depending on the layer, so only the mean of many is a prediction. A state's shares are as the DFT code divides it among the atoms, and another division would give other shares.", "zero_of_the_shifts": "The blank only adds HfO₂ to HfO₂, which should shift nothing, yet its vacuum step lies 0.26 ± 0.05 V from that of the stack with no layer, for an unknown cause. So the zero of these shifts is unsure by about that much, and those from the blank were mostly more negative than the measured ones.", "threshold_shift_of_all_cells_V": {"mean": -0.595, "standard_error": 0.08, "cells": 128, "mean_from_the_stack_with_no_layer": -0.33}, "r2SCAN": {"vacuum_step_hafnia_less_silica_eV": -1.94, "slab_gap_eV": 3.577, "highest_filled_state_shares": {"Si": 0.0, "O": 0.95, "Hf": 0.03, "Mg": 0.01, "Sr": 0.0}, "lowest_empty_state_shares": {"Si": 0.0, "O": 0.41, "Hf": 0.59, "Mg": 0.0, "Sr": 0.0}, "threshold_shift_V": 0.397, "largest_force_left_eV_per_angstrom": 0.977, "dopants": {"Mg": {"effective_coordination_number": 3.67, "oxygen_bond_angstrom": 1.995, "share_of_its_oxygens_on_Si": 0.68, "share_of_its_oxygens_on_Hf": 0.37}, "Sr": {"effective_coordination_number": 5.5, "oxygen_bond_angstrom": 2.541, "share_of_its_oxygens_on_Si": 0.25, "share_of_its_oxygens_on_Hf": 0.83}}, "Si_O_Si_bridges": 41, "oxygens_on_one_Si": 14, "O_O_bonds": 0}, "structure_from_the_learned_potentials": {"cell_angstrom": [10.5, 10.5, 28.0], "elements": "Si O Si Si Si O O O O Si O O Si O O O O O Si O O Si O O Si Si O Si O Si O O O O Si O O Si O Si O O O Si Si O Si Si Si O Si O O O Si O O O O O O O O Si O O O O O Si O O Hf O Hf O O O O O O Hf O O O Hf Hf O Hf O O Hf Hf Hf O O Hf O Hf O O Hf Hf Hf O Hf O O O Hf O O Hf Hf Hf O O O O O O Hf O O Hf O O O O O O O O O O Hf O O Hf Hf O O O O Mg O O Mg O Mg Mg O O Mg Sr Mg O O O Sr", "tags": "0000100111000100000111001101100111011011100001101100001110011011110010002212121222122121222221112111211221222211221221211221112222211111121111111111111111111111", "positions_angstrom": [[8.664, 9.329, 6.117], [10.185, 8.838, 6.056], [7.684, 6.596, 5.97], [7.259, 2.282, 8.396], [7.749, 9.522, 13.033], [2.057, 10.131, 6.038], [5.978, 1.662, 7.602], [0.83, 6.631, 11.972], [3.934, 8.355, 12.134], [1.985, 1.881, 8.935], [9.453, 3.037, 5.123], [3.985, 9.291, 7.513], [4.941, 5.082, 6.143], [0.736, 0.892, 9.035], [10.035, 4.465, 7.372], [1.264, 8.725, 8.102], [8.048, 9.364, 7.637], [1.68, 3.224, 8.169], [7.469, 8.053, 8.437], [2.546, 2.243, 10.457], [3.727, 7.158, 9.239], [10.22, 3.553, 14.022], [6.226, 5.941, 5.627], [8.746, 0.332, 5.507], [4.531, 1.939, 13.04], [4.65, 5.778, 9.263], [8.416, 2.32, 7.281], [8.391, 10.069, 10.149], [3.726, 4.553, 9.818], [5.539, 1.998, 6.056], [4.389, 0.881, 5.786], [6.732, 5.716, 14.289], [9.826, 9.513, 9.658], [7.752, 0.912, 9.46], [3.386, 0.126, 6.828], [4.567, 3.172, 11.955], [0.466, 4.895, 9.873], [2.026, 5.938, 5.991], [8.562, 10.161, 11.777], [4.825, 9.577, 11.661], [7.168, 3.546, 9.265], [6.88, 1.986, 5.134], [7.811, 8.13, 5.369], [4.512, 8.522, 8.815], [0.859, 4.606, 8.286], [0.409, 2.064, 14.432], [3.326, 3.643, 11.048], [1.22, 8.806, 6.48], [0.779, 5.099, 11.563], [4.441, 9.614, 14.81], [9.922, 4.499, 5.743], [8.8, 5.603, 5.348], [1.813, 5.718, 7.592], [5.887, 7.891, 8.296], [7.89, 6.817, 14.605], [7.443, 7.565, 16.001], [7.989, 10.389, 14.388], [4.932, 5.23, 7.747], [3.539, 5.602, 5.525], [1.89, 9.596, 10.506], [10.272, 4.121, 12.439], [0.9, 5.006, 5.227], [4.872, 9.551, 10.028], [0.851, 9.758, 9.314], [7.659, 8.545, 9.957], [6.193, 9.623, 12.533], [4.967, 3.49, 5.832], [1.839, 7.519, 5.738], [0.885, 4.443, 14.851], [8.409, 1.913, 5.71], [7.998, 6.759, 7.585], [3.024, 1.074, 8.071], [6.053, 5.262, 21.351], [7.165, 3.512, 21.06], [4.788, 10.453, 18.687], [9.886, 0.009, 20.863], [10.28, 0.132, 17.157], [7.495, 1.763, 22.874], [2.226, 0.646, 16.203], [4.686, 1.759, 22.826], [9.885, 3.505, 20.859], [3.389, 0.009, 22.449], [8.534, 8.666, 18.602], [1.917, 0.008, 21.057], [7.166, 0.014, 21.061], [1.678, 0.097, 18.083], [0.801, 1.759, 21.34], [0.716, 5.345, 19.316], [0.803, 8.759, 21.342], [2.245, 8.76, 22.872], [2.244, 1.762, 22.866], [8.641, 3.509, 22.447], [0.803, 5.258, 21.341], [0.694, 6.956, 15.141], [6.612, 3.886, 16.455], [4.266, 0.61, 12.028], [6.054, 8.763, 21.349], [2.498, 7.543, 14.471], [4.168, 7.175, 18.781], [3.391, 5.352, 18.471], [4.637, 0.012, 20.866], [10.316, 7.048, 18.684], [2.162, 2.876, 15.387], [8.64, 0.011, 22.449], [7.497, 5.26, 22.877], [4.898, 4.904, 16.89], [9.939, 1.76, 22.819], [4.687, 5.261, 22.825], [1.915, 7.009, 21.059], [6.051, 1.762, 21.35], [5.807, 0.56, 16.947], [3.116, 1.977, 13.805], [3.389, 7.008, 22.451], [3.387, 3.509, 22.45], [9.301, 0.033, 18.832], [9.884, 7.008, 20.859], [4.687, 8.759, 22.822], [3.265, 9.085, 18.34], [2.244, 5.259, 22.871], [1.803, 3.181, 17.391], [0.586, 1.455, 19.236], [8.643, 7.01, 22.45], [7.497, 8.766, 22.876], [3.215, 1.259, 18.846], [2.977, 3.371, 18.932], [5.957, 5.865, 18.964], [4.636, 7.01, 20.866], [9.939, 5.257, 22.816], [4.636, 3.509, 20.867], [1.916, 3.511, 21.054], [9.939, 8.754, 22.818], [5.791, 8.657, 19.128], [8.706, 6.014, 18.135], [0.406, 8.921, 15.162], [4.992, 6.975, 16.953], [2.469, 9.599, 14.792], [5.944, 1.503, 19.355], [7.165, 7.013, 21.066], [6.553, 2.252, 17.63], [7.178, 7.268, 17.944], [2.231, 4.41, 11.91], [0.882, 6.877, 17.06], [8.359, 1.74, 18.258], [9.384, 6.277, 14.687], [1.973, 8.218, 12.01], [1.72, 9.964, 13.079], [4.711, 3.22, 17.995], [2.255, 0.641, 11.741], [0.624, 8.997, 19.177], [6.926, 3.761, 14.469], [6.018, 0.207, 14.967], [5.989, 5.98, 10.093], [7.876, 7.946, 13.392], [7.544, 5.295, 9.367], [4.84, 7.304, 14.122], [9.929, 0.188, 15.148], [3.7, 4.276, 15.504], [5.819, 2.0, 13.996], [8.748, 3.409, 14.549], [9.938, 3.656, 18.17]]}, "structure_after_r2SCAN": {"cell_angstrom": [10.5, 10.5, 28.0], "elements": "Si O Si Si Si O O O O Si O O Si O O O O O Si O O Si O O Si Si O Si O Si O O O O Si O O Si O Si O O O Si Si O Si Si Si O Si O O O Si O O O O O O O O Si O O O O O Si O O Hf O Hf O O O O O O Hf O O O Hf Hf O Hf O O Hf Hf Hf O O Hf O Hf O O Hf Hf Hf O Hf O O O Hf O O Hf Hf Hf O O O O O O Hf O O Hf O O O O O O O O O O Hf O O Hf Hf O O O O Mg O O Mg O Mg Mg O O Mg Sr Mg O O O Sr", "tags": "0000100111000100000111001101100111011011100001101100001110011011110010002212121222122121222221112111211221222211221221211221112222211111121111111111111111111111", "positions_angstrom": [[8.664, 9.329, 6.117], [10.185, 8.838, 6.056], [7.684, 6.596, 5.97], [7.259, 2.282, 8.396], [7.527, 9.376, 12.827], [2.057, 10.131, 6.038], [5.978, 1.662, 7.602], [0.568, 6.58, 12.021], [3.634, 8.306, 11.988], [1.906, 1.84, 8.866], [9.453, 3.037, 5.123], [3.985, 9.291, 7.513], [4.941, 5.082, 6.143], [0.629, 0.882, 8.813], [10.035, 4.465, 7.372], [1.264, 8.725, 8.102], [8.048, 9.364, 7.637], [1.68, 3.224, 8.169], [7.469, 8.053, 8.437], [2.357, 2.205, 10.43], [3.7, 7.166, 9.205], [9.78, 3.457, 13.653], [6.226, 5.941, 5.627], [8.746, 0.332, 5.507], [4.256, 1.861, 12.884], [4.568, 5.745, 9.262], [8.416, 2.32, 7.281], [8.327, 10.085, 10.091], [3.502, 4.585, 9.794], [5.539, 1.998, 6.056], [4.389, 0.881, 5.786], [6.611, 5.454, 13.308], [9.811, 9.539, 9.762], [7.757, 0.93, 9.414], [3.386, 0.126, 6.828], [4.331, 3.176, 11.907], [0.411, 4.944, 9.82], [2.026, 5.938, 5.991], [8.328, 10.244, 11.734], [4.583, 9.511, 11.586], [7.14, 3.482, 9.4], [6.88, 1.986, 5.134], [7.811, 8.13, 5.369], [4.512, 8.522, 8.815], [0.859, 4.606, 8.286], [0.071, 1.992, 13.791], [3.074, 3.632, 10.978], [1.22, 8.806, 6.48], [0.528, 5.088, 11.455], [4.064, 9.386, 14.606], [9.922, 4.499, 5.743], [8.8, 5.603, 5.348], [1.813, 5.718, 7.592], [5.887, 7.891, 8.296], [7.546, 6.593, 14.046], [6.677, 7.185, 15.326], [7.693, 10.115, 14.261], [4.932, 5.23, 7.747], [3.539, 5.602, 5.525], [1.825, 9.72, 10.433], [9.75, 4.2, 12.121], [0.9, 5.006, 5.227], [4.828, 9.56, 10.003], [0.784, 9.8, 9.236], [7.61, 8.588, 9.955], [5.921, 9.456, 12.527], [4.967, 3.49, 5.832], [1.839, 7.519, 5.738], [0.408, 4.328, 14.516], [8.409, 1.913, 5.71], [7.998, 6.759, 7.585], [3.024, 1.074, 8.071], [5.244, 5.122, 20.855], [6.355, 3.372, 20.565], [4.072, 10.331, 18.19], [9.077, -0.13, 20.367], [9.626, 0.066, 16.685], [6.686, 1.623, 22.379], [1.647, 0.529, 15.812], [3.877, 1.62, 22.331], [9.076, 3.365, 20.363], [2.579, -0.131, 21.954], [7.717, 8.597, 17.96], [1.107, -0.131, 20.562], [6.357, -0.126, 20.565], [0.957, -0.02, 17.666], [-0.008, 1.619, 20.844], [-0.093, 5.168, 18.829], [-0.006, 8.62, 20.846], [1.435, 8.62, 22.376], [1.434, 1.622, 22.37], [7.831, 3.37, 21.952], [-0.006, 5.118, 20.845], [0.338, 6.705, 14.802], [5.987, 3.87, 16.07], [4.068, 0.542, 11.923], [5.244, 8.624, 20.853], [2.197, 7.291, 14.352], [3.418, 7.073, 18.285], [2.698, 5.201, 18.057], [3.828, -0.128, 20.371], [9.616, 6.885, 18.179], [1.67, 2.722, 15.005], [7.831, -0.128, 21.954], [6.688, 5.121, 22.381], [4.212, 4.756, 16.541], [9.129, 1.62, 22.323], [3.878, 5.121, 22.329], [1.106, 6.87, 20.563], [5.241, 1.623, 20.854], [5.182, 0.412, 16.529], [2.772, 1.83, 13.512], [2.58, 6.869, 21.955], [2.577, 3.37, 21.954], [8.56, -0.089, 18.308], [9.074, 6.868, 20.363], [3.878, 8.619, 22.326], [2.524, 8.958, 17.795], [1.434, 5.119, 22.375], [1.14, 3.042, 16.952], [-0.17, 1.327, 18.763], [7.834, 6.87, 21.954], [6.688, 8.626, 22.38], [2.495, 1.131, 18.423], [2.261, 3.232, 18.526], [5.252, 5.737, 18.475], [3.826, 6.87, 20.37], [9.129, 5.118, 22.32], [3.826, 3.37, 20.371], [1.106, 3.371, 20.558], [9.13, 8.615, 22.322], [5.019, 8.518, 18.642], [8.0, 5.923, 17.563], [0.039, 8.665, 14.958], [4.307, 6.835, 16.497], [2.11, 9.319, 14.649], [5.22, 1.363, 18.867], [6.356, 6.873, 20.57], [5.848, 2.131, 17.17], [6.446, 7.116, 17.368], [1.907, 4.295, 11.88], [0.404, 6.641, 16.737], [7.643, 1.634, 17.777], [8.964, 6.082, 14.517], [1.684, 8.214, 11.761], [1.354, 9.804, 12.976], [4.006, 3.052, 17.56], [1.969, 0.696, 11.846], [-0.165, 8.866, 18.685], [6.534, 3.619, 14.164], [5.683, -0.089, 14.638], [5.7, 5.888, 10.381], [7.822, 7.79, 12.946], [7.155, 4.76, 10.878], [4.503, 7.056, 13.82], [9.625, -0.08, 14.734], [3.151, 4.127, 15.051], [5.503, 1.847, 13.887], [8.358, 3.225, 14.306], [9.223, 3.539, 17.493]]}, "run_times": ["melt and quench of 2 cells with the learned potential PET-MAD, 64 runs (160 atoms): 2,382 to 5,599 s each on 4 vCPUs (AMD EPYC, Intel Xeon).", "r²SCAN relaxation, 128 runs (160 atoms): 110 to 929 s each on 16 vCPUs (AMD EPYC, Intel Xeon).", "HSE06 single point, 4 runs (160 atoms): 426 to 671 s each on 16 vCPUs (AMD EPYC)."]}